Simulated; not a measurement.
{"formula": "CsMnScSe3", "space_group": "Cmcm", "property": "band gap", "method": {"name": "HSE06, without phonons or spin–orbit coupling", "program": "dft", "known_error": "In our tests on eight chalcogenides of divalent manganese, HSE06 missed the measured gap by 0.3 eV on average, and was about 1 eV too narrow in the one oxide."}, "notes": ["Whether the gap is direct is judged in the zone of the magnetic cell, which is twice as large as the crystal's primitive cell and folds its bands.", "Excitations within a partly filled d shell can absorb light far below this gap.", "The remaining notes are on the crystal's structure and ground state.", "r²SCAN+rVV10 can choose the wrong magnetic order, or give one to a crystal that really has none."], "structure": {"cell": {"a": 4.002, "b": 15.861, "c": 10.575}, "sites": [["Cs", "4c", 0, 0.2581, 0.25], ["Mn", "4c", 0, 0.5398, 0.25], ["Sc", "4a", 0, 0, 0], ["Se", "4c", 0, 0.9457, 0.25], ["Se", "8f", 0, 0.3855, 0.5465]], "relaxed_in": "r²SCAN+rVV10", "starting_structure": "a calculated one, made by putting other elements into a structure from the Materials Project or the Crystallography Open Database and relaxing it with the learned potential PET-OMat"}, "values": {"band_gap_eV": 2.56, "gap_type": "direct", "least_direct_gap_eV": 2.56}, "ground_state": {"method": "r²SCAN+rVV10", "program": "dft", "energy_above_hull_meV_per_atom": 10, "band_gap_eV": 1.74, "magnetic_order": "antiferromagnetic"}, "run_times": {"this_property": ["HSE06 single point with band energies (24 atoms, 12 k-points, bands at 7 k-points, spin-polarised): 60 s on 32 vCPUs (Intel Xeon)."]}}